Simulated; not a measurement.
{"formula": "Mn2PtAuSb2", "space_group": "R3m", "property": "electric field gradients and quadrupole couplings", "method": {"name": "r²SCAN", "program": "dft", "known_error": "These runs use the DFT code's usual PAW data, as the ground state did."}, "notes": ["The gradients are for atoms at rest. Vzz is the tensor's principal value of largest size. A coupling is the size of eQVzz/h, for the isotope's tabulated quadrupole moment Q (Stone, IAEA, INDC(NDS)-0833, 2021). A site's number counts its element's sites in the structure's order.", "Spin–orbit coupling is left out, which can move the gradients at and beside Pt, Au and Sb. In our tests it moved some heavy elements' by next to nothing, and Bi's in Bi₂Se₃ by over half.", "We haven't compared a gradient at Pt with measurement, so the known error doesn't cover it.", "The gradients are those of the magnetic state, whose order, uneven filling of the orbitals or slight distortion can give a site a gradient or an asymmetry that the structure's symmetry forbids. Where it makes a site's atoms differ, the largest is given. An NQR line leaves out the hyperfine field of that order, which would split it.", "The remaining notes are on the crystal's structure and ground state.", "r²SCAN can give a metal moments that are too large, or that the real one lacks, and can choose the wrong order.", "r²SCAN's large moments on Mn made several metals' volumes over 5% too large in our tests."], "caution": "Some of these results are doubtful; see the notes after them.", "values": {"sites": {"Mn1": {"Vzz_1e21_V_per_m2": -2.19, "asymmetry": 0.0, "isotope": "55Mn", "quadrupole_coupling_size_MHz": 17.5, "highest_NQR_line_MHz": 5.25}, "Mn2": {"Vzz_1e21_V_per_m2": 2.36, "asymmetry": 0.0, "isotope": "55Mn", "quadrupole_coupling_size_MHz": 18.8, "highest_NQR_line_MHz": 5.65}, "Pt": {"Vzz_1e21_V_per_m2": 0.92, "asymmetry": 0.0}, "Au": {"Vzz_1e21_V_per_m2": -0.31, "asymmetry": 0.0, "Vzz_axis": "along c (along its bonds to Mn and Sb)", "isotope": "197Au", "quadrupole_coupling_size_MHz": 4.09, "highest_NQR_line_MHz": 2.04}, "Sb1": {"Vzz_1e21_V_per_m2": -4.52, "asymmetry": 0.0, "isotope": "121Sb", "quadrupole_coupling_size_MHz": 59.3, "highest_NQR_line_MHz": 17.8}, "Sb2": {"Vzz_1e21_V_per_m2": 6.27, "asymmetry": 0.0, "isotope": "121Sb", "quadrupole_coupling_size_MHz": 82.3, "highest_NQR_line_MHz": 24.7}}}, "structure": {"cell": {"a": 4.461, "c": 21.947}, "sites": [["Mn", "3a", 0, 0, 0], ["Mn", "3a", 0, 0, 0.4946], ["Pt", "3a", 0, 0, 0.1214], ["Au", "3a", 0, 0, 0.6231], ["Sb", "3a", 0, 0, 0.2438], ["Sb", "3a", 0, 0, 0.75]], "relaxed_in": "r²SCAN", "starting_structure": "a calculated one from the Alexandria database"}, "ground_state": {"method": "r²SCAN", "program": "dft", "energy_above_hull_meV_per_atom": 15, "magnetic_order": "ferromagnetic"}, "notes_on_the_results": {"notes": ["At Au, a coarser mesh of k-points changes the gradient by 7%.", "By Löwdin's projections in the DFT code, Au's d orbitals hold 9.63 electrons, and dxy + dx²−y² − (dxz + dyz)/2 − dz² is 0.00, with z along the axis of Vzz. These counts move charge from anions to cations, so they compare only between sites with like neighbours, and to about 0.03 electron. A positive imbalance makes Vzz more positive, but uneven p orbitals, which aren't counted, often outweigh it.", "The gradient at Pt is what is left of large parts that cancel.", "The gradient at Au is less sure than the known error says. Those of linear gold(I) were 11 to 38% too small, and those of square-planar gold(III) up to 1.9 mm/s off, most of all where the measured one is near zero.", "At Mn1, Mn2, Pt, Sb1 and Sb2, a coarser mesh of k-points may change the gradient by up to a quarter, or by 0.04 × 10²¹ V/m² where it is small."]}, "run_times": {"this_property": ["r²SCAN single point with electric field gradients (6 atoms, 2,916 k-points, spin-polarised): 42 s on 16 vCPUs (Intel Xeon).", "r²SCAN single point with electric field gradients on a coarser k-mesh as a check (6 atoms, 1,372 k-points, spin-polarised): 3.0 min on 4 vCPUs (Intel Xeon).", "r²SCAN single point (6 atoms, 864 k-points, spin-polarised): 4.0 min on 4 vCPUs (Intel Xeon).", "Together these used 39 vCPU-minutes."]}}